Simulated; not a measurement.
{"formula": "(O2)Mn2F9", "space_group": "C2/c", "property": "electric field gradients and quadrupole couplings", "method": {"name": "r²SCAN+U+rVV10 (U = 1.7 eV on Mn)", "program": "dft", "known_error": "In our tests on 74 crystals, none a known magnet or with a U, 83 quadrupole couplings lay typically 10% from the measured ones, but small ones can be far off, and in four salts with nearly degenerate d orbitals Fe's Mössbauer splittings were mostly 1.6 to 3 times too large."}, "notes": ["The gradients are for atoms at rest. Vzz is the tensor's principal value of largest size. A coupling is the size of eQVzz/h, for the isotope's tabulated quadrupole moment Q (Stone, IAEA, INDC(NDS)-0833, 2021). A site's number counts its element's sites in the structure's order.", "The gradients are those of the magnetic state, whose order, uneven filling of the orbitals or slight distortion can give a site a gradient or an asymmetry that the structure's symmetry forbids. Where it makes a site's atoms differ, the largest is given. An NQR line leaves out the hyperfine field of that order, which would split it.", "The remaining notes are on the crystal's structure and ground state.", "In our tests on five chlorides and bromides, the gap in r²SCAN with a U was up to 1.5 eV too narrow. We have tested no fluoride, whose gap may be several eV too narrow.", "r²SCAN+U+rVV10 can choose the wrong magnetic order, or give one to a crystal that really has none."], "caution": "Some of these results are doubtful; see the notes after them.", "values": {"sites": {"Mn1": {"Vzz_1e21_V_per_m2": -0.7, "asymmetry": 0.36, "Vzz_axis": "at 74° to its shortest bond (to F)", "isotope": "55Mn", "quadrupole_coupling_size_MHz": 5.63, "highest_NQR_line_MHz": 1.65}, "Mn2": {"Vzz_1e21_V_per_m2": 0.91, "asymmetry": 0.9, "Vzz_axis": "towards a neighbouring F", "isotope": "55Mn", "quadrupole_coupling_size_MHz": 7.27, "highest_NQR_line_MHz": 1.95}, "O1": {"Vzz_1e21_V_per_m2": -17.2, "asymmetry": 0.41, "isotope": "17O", "quadrupole_coupling_size_MHz": 10.6, "highest_NQR_line_MHz": 3.09}, "O2": {"Vzz_1e21_V_per_m2": -16.0, "asymmetry": 0.27, "isotope": "17O", "quadrupole_coupling_size_MHz": 9.91, "highest_NQR_line_MHz": 2.93}, "F1": {"Vzz_1e21_V_per_m2": 15.7, "asymmetry": 0.28}, "F2": {"Vzz_1e21_V_per_m2": 14.8, "asymmetry": 0.4}, "F3": {"Vzz_1e21_V_per_m2": 15.2, "asymmetry": 0.43}, "F4": {"Vzz_1e21_V_per_m2": 14.4, "asymmetry": 0.61}, "F5": {"Vzz_1e21_V_per_m2": 15.0, "asymmetry": 0.37}, "F6": {"Vzz_1e21_V_per_m2": 17.3, "asymmetry": 0.04}, "F7": {"Vzz_1e21_V_per_m2": 16.9, "asymmetry": 0.06}, "F8": {"Vzz_1e21_V_per_m2": 17.1, "asymmetry": 0.06}, "F9": {"Vzz_1e21_V_per_m2": 16.3, "asymmetry": 0.29}}}, "structure": {"cell": {"a": 17.18, "b": 8.198, "c": 9.107, "beta": 101.59}, "sites": [["Mn", "8f", 0.0739, 0.244, 0.0549], ["Mn", "8f", 0.1261, 0.3668, 0.4361], ["O", "8f", 0.1899, 0.0526, 0.7168], ["O", "8f", 0.1946, 0.1248, 0.8244], ["F", "8f", 0.0382, 0.246, 0.4785], ["F", "8f", 0.0647, 0.4419, 0.9476], ["F", "8f", 0.0707, 0.1411, 0.8857], ["F", "8f", 0.072, 0.0613, 0.1547], ["F", "8f", 0.0738, 0.3668, 0.2296], ["F", "8f", 0.1643, 0.3766, 0.6269], ["F", "8f", 0.1731, 0.1846, 0.4134], ["F", "8f", 0.1773, 0.2508, 0.0914], ["F", "8f", 0.2023, 0.4875, 0.3938]], "relaxed_in": "r²SCAN+U+rVV10 (U = 1.7 eV on Mn)", "starting_structure": "a calculated one from the Materials Project"}, "ground_state": {"method": "r²SCAN+U+rVV10", "program": "dft", "energy_above_hull_meV_per_atom": 0, "magnetic_order": "antiferromagnetic"}, "notes_on_the_results": {"notes": ["By Löwdin's projections, Mn1's d orbitals hold 4.76 electrons, and dxy + dx²−y² − (dxz + dyz)/2 − dz² is −0.01, with z along the axis of Vzz; Mn2's d orbitals hold 4.77 electrons, and dxy + dx²−y² − (dxz + dyz)/2 − dz² is +0.02, with z along the axis of Vzz. These counts move charge from anions to cations, so they compare only between sites with like neighbours, and to about 0.03 electron. A positive imbalance makes Vzz more positive, but uneven p orbitals, which aren't counted, often outweigh it.", "Where the asymmetry is near 1, Vzz's sign and axis say little."]}, "run_times": {"this_property": ["r²SCAN+U+rVV10 single point with electric field gradients (104 atoms, 36 k-points, spin-polarised): 7.7 min on 16 vCPUs (AMD EPYC).", "r²SCAN+U+rVV10 single point (104 atoms, 36 k-points, spin-polarised): 8.7 min on 16 vCPUs (AMD EPYC).", "Together these used 4.4 vCPU-hours."]}}